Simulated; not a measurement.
{"formula": "KCrF3", "space_group": "P4/mmm", "property": "band gap and magnetic moments under pressure", "method": {"name": "r²SCAN+U (U = 1 eV on Cr), from cells of slightly less and more volume with the shape and atoms relaxed, at 0 K", "program": "dft", "known_error": "In our tests of r²SCAN on nine mostly stiff crystals without moments, the gap's dE/d ln V was on average 1.0 eV from the measured one and its dE/dP 7 meV per GPa, though a soft crystal's error per GPa can be many times that, and those tests say nothing of a magnet's slopes."}, "notes": ["The remaining notes are on the crystal's structure and ground state.", "A measured crystal that otherwise matches it is reported with a distortion to a lower symmetry, which the calculated one lacks.", "In our tests on five chlorides and bromides, the gap in r²SCAN with a U was up to 1.5 eV too narrow. We have tested no fluoride, whose gap may be several eV too narrow.", "r²SCAN+U can choose the wrong magnetic order, or give one to a crystal that really has none."], "caution": "The crystal's structure or ground state is in some doubt; see the notes after the results.", "values": {"gap_slope_with_pressure_meV_per_GPa": -36.1, "gap_slope_with_log_volume_eV": 2.39, "least_direct_gap_slope_with_log_volume_eV": 2.23, "log_moment_slope_with_log_volume": 0.11, "hydrostatic_bulk_modulus_GPa": 66.3}, "structure": {"cell": {"a": 3.988, "c": 4.566}, "sites": [["K", "1a", 0, 0, 0], ["Cr", "1d", 0.5, 0.5, 0.5], ["F", "1c", 0.5, 0.5, 0], ["F", "2e", 0, 0.5, 0.5]], "relaxed_in": "r²SCAN+U (U = 1 eV on Cr)", "starting_structure": "a calculated one from the Materials Project"}, "ground_state": {"method": "r²SCAN+U", "program": "dft", "energy_above_hull_meV_per_atom": 76, "band_gap_eV": 1.71, "magnetic_order": "antiferromagnetic"}, "notes_on_the_results": {"notes": ["With 2% less and more volume (steps of 0.02 in ln V), and the shape and atoms relaxed, in the same magnetic order, the pressure changes by +1.40 and −1.25 GPa, which is a bulk modulus of 66.3 GPa. Each 1% of volume changes a by 0.20% and c by 0.59%.", "The r²SCAN+U gap changes by −49 meV when squeezed and by +46 meV when stretched, so dE/d ln V is 2.39 eV and dE/dP is −36.1 meV per GPa.", "The least direct gap changes by −46 meV when squeezed and by +43 meV when stretched, so its dE/d ln V is 2.23 eV and its dE/dP is −33.7 meV per GPa.", "The integral of the spin density's size, which is 0.78 μB per atom, changes by −0.22% when squeezed and by +0.21% when stretched, so d ln m/d ln V is 0.11.", "The remaining notes are on the crystal's structure and ground state.", "Another structure of this formula, a measured one (COD 4124106) in space group C2/m, lies 33 meV per atom below the crystal.", "The lowest calculated mixture of competing phases rests on the fitted energy of Cr, with which that metal's compounds are usually off by 0.1 eV for each of its atoms, and seldom by over 0.3. Alloys and other metal-rich compounds of Cr are left out in r²SCAN+U, and one of them might lower the mixture.", "In rougher runs, whose k-points may differ, another magnetic order lies only 1.5 meV per Cr above the one that is given, and has a gap in r²SCAN+U that is about 0.4 eV narrower."]}, "run_times": {"this_property": ["r²SCAN+U relaxation in a fixed cell, 5 runs (10 atoms, 245 k-points, spin-polarised, 1 step): 7 to 11 s each on 16 vCPUs (AMD EPYC), summing to 46 s.", "r²SCAN+U single point with band energies, 3 runs (10 atoms, 245 k-points, bands at 39 k-points, spin-polarised): 14 to 19 s each on 4 vCPUs (AMD EPYC), summing to 52 s.", "Together these used 16 vCPU-minutes."]}}